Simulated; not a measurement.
{"fragment": "BH3", "formula": "BH3", "covered_by": "B*, 24 in the cell, or 23.8 a nm²", "face": "Rh(111)", "about": "Part of a network of reactions for the thermal atomic layer deposition of Rh on itself. The slab was cut from the crystal at rev-vdW-DF2's lattice (a = 3.811 Å), and is 6.6 Å thick, with its lowest 50% of atoms held. In rev-vdW-DF2's tests of this slab with Cl, CO and an adatom, a finer k-mesh than the energies' moved an energy of adsorption by up to 0.01 eV (0.6%), a wider cell (where the site was the same) by 0.04 eV (2.1%), and more held layers by 0.06 eV (3.0%), where the percentages are of those energies' mean size. The clean slab has no moment in rev-vdW-DF2, but r²SCAN+rVV10 has a magnetic state that is 3 meV an atom lower, which isn't used.", "method": "Plane-wave PAW DFT in our DFT code. rev-vdW-DF2 made the structures and vibrations, from starts that learned potentials proposed, and r²SCAN+rVV10, optB88-vdW and RPBE are single points on those structures. optB88-vdW is close kin to rev-vdW-DF2, so their agreement shows little. RPBE has no dispersion, so it binds large fragments too weakly, to the slab and to each other. A star marks what is adsorbed. Energies are electronic, with no zero-point energy unless they say so. PET-MAD ran with D3 dispersion. The slab is Rh64, with its lowest 32 atoms held, in a cell of 1.01 nm² by 25 Å, with a dipole correction. Its k-mesh is 2×2 shifted for structures and 3×3 shifted for energies, which are extrapolated from a Gaussian smearing of 0.2 eV. Each energy had a search for lower electronic states. rev-vdW-DF2's also tested for a magnet, and the other methods have spin only where it found one. In a bond or a structure the slab's atoms are marked (s) and the layer's (l), and z is from the slab's highest atom under the layer alone. Atoms count as bonded within 1.22 times the sum of their covalent radii plus 0.1 Å, and hollows of different stacking aren't told apart. Wavenumbers are with the slab held still, so by the reduced mass the stretch of a bond to one of its atoms is too low, by up to about half where that atom is much the lighter. The layer is held still too, so the stretch of a heavy atom's bond to one of its light atoms can be several times too low. The layer serves as the surface. Its atoms stay near their places in the lowest arrangement found in which all touch the slab, and none of the slab's moves by over about 1.8 Å. Each energy is taken against that layer alone. Whatever the equation names is added to the whole layer. Whether such a layer would form, or last at a process's temperature, isn't tested here.", "the_layer_alone_in_rev-vdW-DF2": {"copies_by_their_bonds": {"B to 3 Rh": 8, "B to 6 Rh": 6, "B to 4 Rh": 4, "B to 2 Rh": 3, "B to 5 Rh": 2, "B to 1 Rh": 1}, "contacts_of_bonding_length_between_copies": {"B–B": 23}, "copies_under_a_slab_atom": 8, "it_rebuilds_the_face": "It moves atoms of the slab by up to about 1.7 Å."}, "known_errors": ["Against 9 binding energies of H, O and small molecules on Ru, Rh and Ir, derived from measurements, the mean absolute error was 0.33 eV (29% of the mean size) in rev-vdW-DF2, 0.49 (43%) in r²SCAN+rVV10, 0.33 (29%) in optB88-vdW and 0.29 (25%) in RPBE. In rev-vdW-DF2, all of them were too strong. RPBE's error is mostly that of NH₃ and two alkanes, which it binds too weakly or not at all. In rev-vdW-DF2, 7 differences between them of over 0.2 eV (0.61 on average) were 25% off, and 100% had the right sign. So rev-vdW-DF2 missed our pass mark (0.2 eV and 25%, with differences under 50% off and 85% right in sign). Trends between faces are barely tested. No measured case had a halogen, a precursor or a large ligand, or was on Mo or a compound.", "That check is of clean faces. Among spectators only two values were checked, water's binding among O on Ru and CO's barrier to burning among O on Rh (with 0.44 of a layer, against the measured 0.5), and the mean absolute error was 0.18 eV (20% of the mean size) in rev-vdW-DF2, 0.33 (37%) in r²SCAN+rVV10, 0.18 (21%) in optB88-vdW and 0.27 (30%) in RPBE. These are too few for a pass.", "A lower arrangement may exist. A fragment that is no step's reactant has seldom had such a start.", "Of 161 random states and tops on covered faces, a search twice as long from another seed found one lower by over 0.1 eV for 29 (18%), by 1.12 eV at most, and only a higher one for 25. It found one for 1 of the 2 that had none.", "In 14 random cases with no spin in the narrower cells, VASP's r²SCAN+rVV10 gave the saddles' heights over their two ends within 0.008 eV of this program's on average (1.0% of their mean size), and 0.04 eV at worst."], "search": "The learned potential PET-MAD relaxed 32 starts, and then 16 changes to the lowest. Another learned potential relaxed the lowest again, with more starts. DFT relaxed 5 of the proposed structures.", "reaction": "BH3(g) → BH3*", "its_energy_eV": {"covered": {"r²SCAN+rVV10": -2.26, "optB88-vdW": -2.04, "RPBE": -1.74, "signs": "agree"}, "clean": {"rev-vdW-DF2": -2.69, "r²SCAN+rVV10": -3.05, "optB88-vdW": -2.44, "RPBE": -2.04}}, "rise_from_the_clean_face_eV": {"rev-vdW-DF2": 0.53, "r²SCAN+rVV10": 0.78, "optB88-vdW": 0.4, "RPBE": 0.3, "range": "0.48 eV, 96% of their mean size (0.38 eV without RPBE)", "signs": "agree"}, "in_rev-vdW-DF2": {"bonded": "B to 2 B; H to 1 B", "bonded_on_the_clean_face": "B to 3 Rh; H to 1 Rh (×3)", "bonds_to_the_slab_Å": {"B1–B(l)": [1.76, 1.82], "H4–B(l)": [1.32]}, "own_bonds_Å": {"B1–H2": 1.21, "B1–H3": 1.21, "B1–H4": 1.34}, "bader_charge_e": -0.33, "bader_charges_e": {"B1": 1.35, "H2": -0.54, "H3": -0.53, "H4": -0.61}, "work_function_eV": {"the_layer_alone": 5.34, "with_it": 5.52}, "structure_Å": "B1 0.00 0.00 2.19; H2 1.02 0.27 2.78; H3 -0.97 -0.36 2.81; H4 0.35 -1.14 1.59; B(l) -0.44 1.19 0.98; B(l) 0.06 -0.54 0.45"}, "doubts": ["Some of these results are doubtful; see the notes after them."], "notes_on_the_results": {"doubts": ["BH3* moves distant atoms of the slab or the layer by up to 1.32 Å, so its energy may include a change of the face itself.", "In rev-vdW-DF2 1 of 5 starts of BH3* didn't stay as they were. The lowest of those moved an atom of the surface by 1.7 Å, 0.48 eV above the given state."]}, "run_times": ["a search for a fragment's layers with the learned potential PET-MAD (88 atoms): 3,239 s on 16 vCPUs (AMD EPYC).", "anneals by molecular dynamics, and relaxations with a learned potential, and not DFT (88 atoms): 125 s on one shared H100.", "relaxations with a learned potential, and not DFT, 2 runs (88 to 92 atoms): 2 to 15 s each on one shared H100.", "rev-vdW-DF2 relaxation of a slab in our DFT code, 10 runs (88 to 92 atoms): 79 to 371 s each on 16 vCPUs (AMD EPYC, Intel Xeon).", "rev-vdW-DF2 single point on a slab in our DFT code, with a search for lower electronic states, 6 runs (88 to 92 atoms): 64 to 646 s each on 16 vCPUs (AMD EPYC, Intel Xeon).", "a search for a fragment's poses with the learned potential PET-MAD (92 atoms): 277 s on 16 vCPUs (AMD EPYC).", "r²SCAN+rVV10 single point on a slab in our DFT code, with a search for lower electronic states, 3 runs (88 to 92 atoms): 147 to 597 s each on 16 vCPUs (AMD EPYC, Intel Xeon).", "optB88-vdW single point on a slab in our DFT code, with a search for lower electronic states, 3 runs (88 to 92 atoms): 59 to 71 s each on 16 vCPUs (AMD EPYC, Intel Xeon).", "RPBE single point on a slab in our DFT code, with a search for lower electronic states, 3 runs (88 to 92 atoms): 68 to 184 s each on 16 vCPUs (Intel Xeon).", "rev-vdW-DF2 force constants of an adsorbate by finite differences in our DFT code (92 atoms): 462 s on 16 vCPUs (AMD EPYC)."]}